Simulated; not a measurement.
{"formula": "Ta2CTeSe", "space_group": "P3m1", "property": "band gap", "method": {"name": "HSE06, without phonons or spin–orbit coupling, but for the values that name the coupling", "program": "dft", "known_error": "In our tests HSE06 closed several narrow gaps, of up to 0.3 eV, and an optical one of 0.75 eV. A zero can also be false where the real crystal has a lower symmetry."}, "notes": ["The calculation keeps the crystal's symmetry, so it could miss a gap that needs orbitals or charges to order, or atoms to pair."], "values": {"band_gap_eV": 0.0, "band_gap_with_spin_orbit_eV": 0.0}, "structure": {"cell": {"a": 3.366, "c": 9.377}, "sites": [["Ta", "1a", 0, 0, 0], ["Ta", "1b", "1/3", "2/3", 0.2394], ["C", "1c", "2/3", "1/3", 0.1227], ["Te", "1a", 0, 0, 0.4581], ["Se", "1b", "1/3", "2/3", 0.8143]], "relaxed_in": "r²SCAN+rVV10", "starting_structure": "a calculated one from the Open Quantum Materials Database"}, "ground_state": {"method": "r²SCAN+rVV10", "program": "dft", "energy_above_hull_meV_per_atom": 0, "band_gap_eV": 0.0, "band_gap_with_spin_orbit_eV": 0.0, "magnetic_order": "none"}, "notes_on_the_results": {"notes": ["The valence and conduction bands overlap, by at least 0.66 eV.", "When HSE06 is made self-consistent with spin–orbit coupling, any gap is still under 0.05 eV."]}, "run_times": {"this_property": ["HSE06 single point with band energies (5 atoms, 192 k-points, bands at 10 k-points): 2.0 min on 16 vCPUs (AMD EPYC).", "HSE06 single point (5 atoms, 192 k-points): 21 s on 16 vCPUs (AMD EPYC).", "HSE06+SOC single point with band energies (5 atoms, 192 k-points, bands at 2 k-points): 2.1 min on 16 vCPUs (AMD EPYC).", "Together these used 71 vCPU-minutes."]}}